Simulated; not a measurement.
{"formula": "CsMnInBr4", "space_group": "P2_1/m", "property": "Bader charges", "method": {"name": "r²SCAN+U+rVV10 (U = 1.7 eV on Mn), with Bader's analysis of the density", "program": "our DFT code", "known_error": "In our tests on over 100 crystals, our DFT code's and VASP's mean charges of an element differed by 0.01 e in the median, and by about 0.3 e at most, in perchlorates, where our DFT code's match a calculation with all the electrons."}, "notes": ["A Bader charge is not an oxidation state: in a salt it's usually smaller, and in an alloy it also counts how the atoms share the space.", "Our own script averages the atoms' charges, and gives any maximum of the density on a bond between two like atoms of a non-metal or metalloid to those atoms.", "The remaining notes are on the crystal's structure and ground state.", "In our tests on five chlorides and bromides, the gap in r²SCAN with a U was up to 1.5 eV too narrow.", "r²SCAN+U+rVV10 can choose the wrong magnetic order, or give one to a crystal that really has none."], "caution": "The crystal's structure or ground state is in some doubt; see the notes after the results.", "structure": {"cell": {"a": 6.508, "b": 7.603, "c": 10.812, "beta": 115}, "sites": [["Cs", "2e", 0.1828, 0.25, 0.4146], ["Mn", "2e", 0.6861, 0.25, 0.7984], ["In", "2e", 0.3514, 0.25, 1.0055], ["Br", "2e", 0.8685, 0.25, 0.6386], ["Br", "2e", 0.9092, 0.25, 0.0535], ["Br", "4f", 0.5643, 0.0166, 0.2638]], "relaxed_in": "r²SCAN+U+rVV10 (U = 1.7 eV on Mn)", "starting_structure": "a calculated one from the Alexandria database"}, "values": {"mean_charges_e": {"Cs": 0.86, "Mn": 1.28, "In": 0.72, "Br": -0.72}, "mean_basin_volumes_Å3": {"Cs": 39.3, "Mn": 14.3, "In": 31.1, "Br": 39.5}}, "ground_state": {"method": "r²SCAN+U+rVV10", "program": "our DFT code", "energy_above_hull_meV_per_atom": 57, "magnetic_order": "antiferromagnetic"}, "notes_on_the_results": {"notes": ["The remaining notes are on the crystal's structure and ground state.", "The crystal's relaxation moved far from the starting structure."]}, "run_times": {"this_property": ["Our DFT code, r²SCAN+U+rVV10 single point with Bader charges (14 atoms, 90 k-points, spin-polarised): 84 s on 16 vCPUs (Intel Xeon)."]}}